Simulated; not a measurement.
{"formula": "CsZnSbTe3", "space_group": "Cmcm", "property": "band gap", "method": {"name": "HSE06, without phonons or spin–orbit coupling, but for the values that name the coupling", "program": "dft", "known_error": "In our tests on 27 semiconductors to which it gave under 1 eV, HSE06 missed the measured gap by 0.2 eV on average."}, "notes": ["HSE06's band edges were sought on its k-mesh, at points where the ground state's bands lie at or near their edges, and where its own levels pointed to a narrower gap. So a place that symmetry doesn't fix is usually taken from those bands, and is only rough.", "The change that spin–orbit coupling makes to the gap is from HSE06 made self-consistent with it.", "In our tests on 16 gaps under 4 eV, HSE06 with the coupling was 0.2 eV narrower than measured on average, and it can be 1 eV narrower in an ionic crystal.", "Coordinates of k are in the reciprocal axes of the conventional cell."], "caution": "Some of these results are doubtful; see the notes after them.", "values": {"band_gap_eV": 0.17, "gap_type": "indirect", "valence_top_at": "near k = (0.23, 0, 0)", "conduction_bottom_at": "Γ", "least_direct_gap_eV": 0.45, "least_direct_gap_at": "near k = (0.21, 0, 0)", "band_gap_with_spin_orbit_eV": 0.11, "least_direct_gap_with_spin_orbit_eV": 0.4}, "structure": {"cell": {"a": 4.399, "b": 16.523, "c": 11.623}, "sites": [["Cs", "4c", 0, 0.2587, 0.25], ["Zn", "4c", 0, 0.5473, 0.25], ["Sb", "4a", 0, 0, 0], ["Te", "4c", 0, 0.9495, 0.25], ["Te", "8f", 0, 0.375, 0.5511]], "relaxed_in": "r²SCAN+rVV10", "starting_structure": "a calculated one, made by putting other elements into a structure from the Materials Project or the Crystallography Open Database and relaxing it with the learned potential PET-OMat"}, "ground_state": {"method": "r²SCAN+rVV10", "program": "dft", "energy_above_hull_meV_per_atom": 0, "band_gap_eV": 0.0, "band_gap_with_spin_orbit_eV": 0.0, "magnetic_order": "none"}, "notes_on_the_results": {"notes": ["In so narrow a gap the coupling may have inverted the bands, which this calculation doesn't check.", "The remaining notes are on the crystal's structure and ground state.", "The ground state's bands, in r²SCAN+rVV10, touch or overlap only slightly, and that functional can close a real gap."]}, "run_times": {"this_property": ["HSE06 single point with band energies, 3 runs (12 atoms, 48 k-points): from 21 s (bands at 10 k-points) to 84 s (bands at 9 k-points) on 32 vCPUs, summing to 2.9 min.", "HSE06 single point with band energies, 6 runs (12 atoms): from 17 s (12 k-points, bands at 4 k-points) to 42 s (24 k-points, bands at 3 k-points) on 16 vCPUs (Intel Xeon), summing to 3.2 min.", "HSE06+SOC single point with band energies, 3 runs (12 atoms, 24 k-points): from 6.3 min (bands at 3 k-points) to 10 min (bands at 11 k-points) on 16 vCPUs (Intel Xeon), summing to 26 min.", "Together these used 9.4 vCPU-hours."]}}